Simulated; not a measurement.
{"formula": "AgSb2F12", "space_group": "P-1", "property": "band gap", "method": {"name": "HSE06, without phonons or spin–orbit coupling, but for the values that name the coupling", "program": "dft", "known_error": "We have no test on such magnets, and in our tests on 44 magnetic insulators of 3d metals HSE06 missed the measured gap by 0.7 eV on average."}, "notes": ["Whether the gap is direct is judged in the zone of the magnetic cell, which is twice as large as the crystal's primitive cell and folds its bands.", "That is with the moments along c, and is only an estimate, since a magnet's band edges may be other states in the two methods.", "The remaining notes are on the crystal's structure and ground state.", "r²SCAN+rVV10 can choose the wrong magnetic order, or give one to a crystal that really has none."], "caution": "The crystal's structure or ground state is in some doubt; see the notes after the results.", "structure": {"cell": {"a": 5.009, "b": 5.343, "c": 8.516, "alpha": 76.8, "beta": 89.73, "gamma": 68.05}, "sites": [["Ag", "1a", 0, 0, 0], ["Sb", "2i", 0.2392, 0.5262, 0.7273], ["F", "2i", 0.1508, 0.2515, 0.2742], ["F", "2i", 0.1736, 0.2761, 0.6275], ["F", "2i", 0.1991, 0.2896, 0.9353], ["F", "2i", 0.3068, 0.7428, 0.8704], ["F", "2i", 0.3091, 0.7526, 0.546], ["F", "2i", 0.3623, 0.6955, 0.2214]], "relaxed_in": "r²SCAN+rVV10", "starting_structure": "a measured one from the Crystallography Open Database"}, "values": {"band_gap_eV": 3.05, "gap_type": "indirect, but nearly direct", "least_direct_gap_eV": 3.07, "band_gap_with_spin_orbit_eV": 3.03, "sizes_of_the_largest_moments_within_atomic_spheres_μB": {"Ag": 0.67}}, "ground_state": {"method": "r²SCAN+rVV10", "program": "dft", "energy_above_hull_meV_per_atom": 0, "band_gap_eV": 1.14, "band_gap_with_spin_orbit_eV": 1.12, "magnetic_order": "antiferromagnetic", "kind_of_order_is_decided_in_this_method": false}, "notes_on_the_results": {"notes": ["The gap with spin–orbit coupling is HSE06's, less the 0.02 eV that the coupling takes from the gap in r²SCAN+rVV10 on this structure.", "The remaining notes are on the crystal's structure and ground state.", "Its volume ends 7% smaller than in the measured structure from which it began. The calculation leaves out thermal and zero-point expansion.", "The magnetic order is undecided, since the lowest states are too close to rank with confidence.", "The gap depends on the order: in r²SCAN+rVV10 and on the same k-points, another state, with a net moment of 1.0 μB per formula unit, has a gap that is 0.10 eV narrower."]}, "run_times": {"this_property": ["HSE06 single point (30 atoms, 24 k-points, spin-polarised): 12 min on 16 vCPUs (AMD EPYC)."]}}